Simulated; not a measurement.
{"formula": "In2AlP3", "space_group": "I-4m2", "property": "surface energy and band edges", "of": {"face": "(0 0 1)", "terminations": ["half a plane of In, with P at 1.52 Å and In at 3.03 Å beneath it as cut", "half a plane of In, with P at 1.53 Å and Al at 2.81 Å beneath it as cut"]}, "method": {"name": "r²SCAN on a slab, with HSE06 for the band edges that are marked so", "program": "dft", "known_error": "In our tests on ten faces, ionisation energies were on average 0.4 eV off in HSE06 and 0.8 in r²SCAN, and up to 1.1 and 1.7 too low (MgO), and seven faces' affinities 0.3 and 0.4 eV off on average, and up to 0.9 and 1.2; the surface energy is untested."}, "notes": ["The band edges are the crystal's own, and leave out the face's states in the gap, which either side may hold.", "The cut leaves half of one plane on each side, and a face that ends in a whole plane can have very different values.", "The cut breaks 12.1 In–P (2.54 to 2.55 Å) bonds per nm², for the two new faces together.", "The slab's two sides differ, so its energy and stress are their means, and any pair of numbers is in the order of the terminations.", "The slab is bare and stoichiometric. A learned potential (PET-OMat) chose its cut and starting positions, from which r²SCAN relaxed it, with its middle held. A reconstruction may have been missed.", "The remaining notes are on the crystal's structure and ground state.", "The gap in r²SCAN is typically 20 to 30% too narrow, by our tests."], "caution": "Some of these results are doubtful; see the notes after them.", "structure": {"cell": {"a": 4.067, "c": 17.308}, "sites": [["In", "4e", 0, 0, 0.3377], ["Al", "2a", 0, 0, 0], ["P", "2c", 0, 0.5, 0.25], ["P", "4f", 0, 0.5, 0.5737]], "relaxed_in": "r²SCAN", "starting_structure": "a calculated one, made by putting other elements into a structure from the Materials Project or the Crystallography Open Database and relaxing it with the learned potential PET-OMat", "slab": {"atoms": 36, "thickness_A": 26.0, "surface_cell": {"a": 5.75, "b": 5.75, "gamma": 90.0}}}, "values": {"mean_surface_energy_J_per_m2": 1.18, "ionisation_energy_eV": [4.57, 4.97], "electron_affinity_eV": [2.8, 3.2], "ionisation_energy_hse06_eV": [4.7, 5.15], "electron_affinity_hse06_eV": [2.61, 3.05], "filled_surface_states_above_valence_top_eV": 0.25, "empty_surface_states_below_conduction_bottom_eV": 0.68, "mean_tensile_surface_stress_averaged_over_directions_N_per_m": 1.6, "outer_atoms_move_out_from_slab_middle_A": [{"In": -0.83}, {"In": -1.11}]}, "ground_state": {"method": "r²SCAN", "program": "dft", "energy_above_hull_meV_per_atom": 15, "magnetic_order": "none"}, "notes_on_the_results": {"notes": ["Relaxing forms new P–P bonds of 2.29 Å.", "It moves In atoms by up to 1.1 Å, so the values are of a face that has rearranged, and may no longer end as it was cut.", "Another cut of this face, which the learned potential puts about as low or lower, wasn't calculated to the end or failed a check."]}, "run_times": {"this_property": ["The learned potential PET-OMat, first guess at the structure, which DFT may not use (6 atoms): 11 s on 4 vCPUs (AMD EPYC).", "The learned potential PET-OMat, screening and relaxations of candidate slabs, 4 runs (at most 128 atoms): from 22 s (1 face) to 3.1 min (13 faces) on 16 vCPUs, summing to 5.4 min.", "r²SCAN relaxation in a fixed cell, 6 runs (cell with vacuum): from 16 s (24 atoms, 9 k-points, 7 steps) to 32 s (54 atoms, 6 k-points, 6 steps) on 16 vCPUs (AMD EPYC), summing to 2.2 min.", "r²SCAN single point, 13 runs: from 17 s (36 atoms, 8 k-points, cell with vacuum) to 2.0 min (36 atoms, 100 k-points, cell with vacuum) on 16 vCPUs (AMD EPYC), summing to 10 min.", "r²SCAN single point, 12 runs: from 8 s (6 atoms, 96 k-points) to 86 s (6 atoms, 1,428 k-points) on 4 vCPUs (AMD EPYC), summing to 5.5 min.", "r²SCAN single point with band energies, 3 runs (cell with vacuum): from 41 s (36 atoms, 16 k-points, bands at 38 k-points) to 67 s (54 atoms, 10 k-points, bands at 21 k-points) on 16 vCPUs (AMD EPYC), summing to 2.7 min.", "r²SCAN single point with band energies, 2 runs (6 atoms, bands at 1 k-point): 6 s (64 k-points) and 6 s (75 k-points) on 4 vCPUs (AMD EPYC).", "HSE06 single point with band energies (6 atoms, 64 k-points, bands at 1 k-point): 12 s on 16 vCPUs (Intel Xeon).", "HSE06 single point, 3 runs (cell with vacuum): from 30 s (24 atoms, 9 k-points) to 55 s (36 atoms, 3 k-points) on 16 vCPUs (AMD EPYC), summing to 2.3 min.", "Together these used 6.5 vCPU-hours.", "These runs were for 6 cuts of its faces together."]}}